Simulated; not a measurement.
{"formula": "Li2SbPO2F6", "space_group": "P1", "property": "electric field gradients and quadrupole couplings", "method": {"name": "r²SCAN", "program": "dft", "known_error": "In our tests on 74 crystals, 83 quadrupole couplings of various elements lay typically 10% from the measured ones, and within 25% four times in five, though small ones can be far off."}, "notes": ["The gradients are for atoms at rest. Vzz is the tensor's principal value of largest size. A coupling is the size of eQVzz/h, for the isotope's tabulated quadrupole moment Q (Stone, IAEA, INDC(NDS)-0833, 2021). A site's number counts its element's sites in the structure's order.", "Spin–orbit coupling is left out, which can move the gradients at and beside Sb. In our tests it moved some heavy elements' by next to nothing, and Bi's in Bi₂Se₃ by over half.", "The remaining notes are on the crystal's structure and ground state.", "The gap of a halide in r²SCAN is typically 25 to 35% too narrow, by our tests."], "values": {"sites": {"Li1": {"Vzz_1e21_V_per_m2": -0.061, "asymmetry": 0.65, "isotope": "7Li", "quadrupole_coupling_size_MHz": 0.059, "highest_NQR_line_MHz": 0.032}, "Li2": {"Vzz_1e21_V_per_m2": -0.084, "asymmetry": 0.26, "isotope": "7Li", "quadrupole_coupling_size_MHz": 0.081, "highest_NQR_line_MHz": 0.041}, "Li3": {"Vzz_1e21_V_per_m2": 0.102, "asymmetry": 0.6, "isotope": "7Li", "quadrupole_coupling_size_MHz": 0.099, "highest_NQR_line_MHz": 0.052}, "Li4": {"Vzz_1e21_V_per_m2": 0.163, "asymmetry": 0.24, "isotope": "7Li", "quadrupole_coupling_size_MHz": 0.158, "highest_NQR_line_MHz": 0.08}, "Sb1": {"Vzz_1e21_V_per_m2": -34.3, "asymmetry": 0.15, "Vzz_axis": "at 37° to its shortest bond (to F)", "isotope": "121Sb", "quadrupole_coupling_size_MHz": 450, "highest_NQR_line_MHz": 134}, "Sb2": {"Vzz_1e21_V_per_m2": -31.2, "asymmetry": 0.44, "Vzz_axis": "at 47° to its shortest bond (to F)", "isotope": "121Sb", "quadrupole_coupling_size_MHz": 410, "highest_NQR_line_MHz": 119}, "P1": {"Vzz_1e21_V_per_m2": -9.23, "asymmetry": 0.5}, "P2": {"Vzz_1e21_V_per_m2": -8.33, "asymmetry": 0.6}, "O1": {"Vzz_1e21_V_per_m2": 8.28, "asymmetry": 0.17, "isotope": "17O", "quadrupole_coupling_size_MHz": 5.13, "highest_NQR_line_MHz": 1.53}, "O2": {"Vzz_1e21_V_per_m2": 8.52, "asymmetry": 0.09, "isotope": "17O", "quadrupole_coupling_size_MHz": 5.27, "highest_NQR_line_MHz": 1.58}, "O3": {"Vzz_1e21_V_per_m2": 8.48, "asymmetry": 0.18, "isotope": "17O", "quadrupole_coupling_size_MHz": 5.25, "highest_NQR_line_MHz": 1.56}, "O4": {"Vzz_1e21_V_per_m2": 8.64, "asymmetry": 0.18, "isotope": "17O", "quadrupole_coupling_size_MHz": 5.35, "highest_NQR_line_MHz": 1.59}, "F1": {"Vzz_1e21_V_per_m2": 6.19, "asymmetry": 0.77}, "F2": {"Vzz_1e21_V_per_m2": 17.1, "asymmetry": 0.1}, "F3": {"Vzz_1e21_V_per_m2": 17.4, "asymmetry": 0.04}, "F4": {"Vzz_1e21_V_per_m2": 6.42, "asymmetry": 0.45}, "F5": {"Vzz_1e21_V_per_m2": 13.1, "asymmetry": 0.12}, "F6": {"Vzz_1e21_V_per_m2": 17.3, "asymmetry": 0.07}, "F7": {"Vzz_1e21_V_per_m2": 9.93, "asymmetry": 0.11}, "F8": {"Vzz_1e21_V_per_m2": 10.7, "asymmetry": 0.19}, "F9": {"Vzz_1e21_V_per_m2": 11.2, "asymmetry": 0.05}, "F10": {"Vzz_1e21_V_per_m2": 17.2, "asymmetry": 0.08}, "F11": {"Vzz_1e21_V_per_m2": 10.7, "asymmetry": 0.1}, "F12": {"Vzz_1e21_V_per_m2": 11.4, "asymmetry": 0.24}}}, "structure": {"cell": {"a": 5.305, "b": 7.872, "c": 8.089, "alpha": 93.24, "beta": 94.39, "gamma": 94.17}, "sites": [["Li", "1a", 0, 0, 0], ["Li", "1a", 0.0284, 0.5973, 0.5704], ["Li", "1a", 0.2658, 0.3468, 0.2496], ["Li", "1a", 0.55, 0.0577, 0.0415], ["Sb", "1a", 0.5053, 0.8774, 0.7021], ["Sb", "1a", 0.7717, 0.2167, 0.4007], ["P", "1a", 0.3244, 0.7823, 0.2725], ["P", "1a", 0.8866, 0.3436, 0.8458], ["O", "1a", 0.2287, 0.7662, 0.4388], ["O", "1a", 0.512, 0.9226, 0.2413], ["O", "1a", 0.7923, 0.1696, 0.8849], ["O", "1a", 0.9423, 0.3761, 0.6726], ["F", "1a", 0.0346, 0.1423, 0.2124], ["F", "1a", 0.0924, 0.7793, 0.1413], ["F", "1a", 0.1288, 0.3987, 0.9642], ["F", "1a", 0.2817, 1.0014, 0.8895], ["F", "1a", 0.2841, 0.6839, 0.7503], ["F", "1a", 0.4223, 0.6073, 0.2159], ["F", "1a", 0.467, 0.3361, 0.462], ["F", "1a", 0.5764, 0.255, 0.1833], ["F", "1a", 0.7032, 0.8505, 0.9175], ["F", "1a", 0.7099, 0.475, 0.9092], ["F", "1a", 0.7395, 0.7139, 0.6112], ["F", "1a", 0.9613, 0.4341, 0.3588]], "relaxed_in": "r²SCAN", "starting_structure": "a calculated one from the Alexandria database"}, "ground_state": {"method": "r²SCAN", "program": "dft", "energy_above_hull_meV_per_atom": 41, "magnetic_order": "none"}, "notes_on_the_results": {"notes": ["By Löwdin's projections, Sb1's p orbital along the axis of Vzz holds 0.69 electrons, and the two across it 0.43 each on average; Sb2's p orbital along the axis of Vzz holds 0.67 electrons, and the two across it 0.43 each on average. These counts move charge from anions to cations, so they compare only between sites with like neighbours, and to about 0.03 electron. In our tests such counts followed large changes of a gradient, but not always those of about 10%."]}, "run_times": {"this_property": ["r²SCAN single point with electric field gradients (24 atoms, 112 k-points): 20 s on 16 vCPUs (Intel Xeon).", "r²SCAN single point (24 atoms, 112 k-points): 34 s on 16 vCPUs (Intel Xeon).", "Together these used 14 vCPU-minutes."]}}